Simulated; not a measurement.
{"formula": "C24H16Cu4N30", "space_group": "P-1", "property": "orbital make-up of the electronic states", "method": {"name": "r²SCAN+rVV10, with Löwdin's projections of the states", "program": "our DFT code", "known_error": "In our tests on 61 crystals, our DFT code and VASP agreed within 0.05 eV on a centre and 1 point on a share nine times in ten, but another choice of orbitals often changes a share by 10 to 60% of itself, and typically moves a centre by 0.1 eV, or by 0.3 for an early metal's d and 0.7 for a metal's p."}, "notes": ["Our DFT code projects the states on free atoms' orbitals, made orthogonal by Löwdin's method, and our own script averages over energy, so counts and shares are approximate.", "A shell's centre is the mean energy of the middle 80% of its filled states, over all its element's atoms, and its marks are the means around their 10% and 90% points. Its count includes its share of the bonds, so a formally empty shell has one too.", "Energies are from the valence-band top, and states are counted down to −12 eV. A shell may have gaps between its marks, so its centre is a mean and needn't be a level. Weight in a distant band can pull a mark far out, and the centre too.", "The shares of the highest filled and the lowest empty state are means over any states that are degenerate with them. Those within 0.3 eV can differ, since a flatter band nearby can outweigh that state.", "The rest of the states lies in shells that aren't named, such as most elements' outer s, or in no orbital, as between the atoms. Most metals' empty p shells aren't projected on, so their neighbours' counts and shares take in part of that weight.", "The remaining notes are on the crystal's structure and ground state.", "r²SCAN makes azides too stable beside N₂. So an azide can seem stable though the real one would release energy by giving off N₂.", "Without a U, the gap in r²SCAN+rVV10 of a compound with moments on an open d shell can be several times too narrow.", "r²SCAN+rVV10 can choose the wrong magnetic order, or give one to a crystal that really has none."], "caution": "Some of these results are doubtful; see the notes after them.", "values": {"filled_shells": {"Cu 3d": {"electrons_per_atom": 9.3, "centre_eV": -2.66, "lower_mark_eV": -5.1, "upper_mark_eV": -1.1}, "C 2p": {"electrons_per_atom": 2.5, "centre_eV": -5.97, "lower_mark_eV": -9.9, "upper_mark_eV": -2.5}, "N 2p": {"electrons_per_atom": 3.2, "centre_eV": -5.23, "lower_mark_eV": -8.4, "upper_mark_eV": -0.9}, "H 1s": {"electrons_per_atom": 0.6, "centre_eV": -6.71, "lower_mark_eV": -10.0, "upper_mark_eV": -4.3}}, "shares_within_0.3_eV_of_the_valence_band_top_percent": {"N 2p": 72, "Cu 3d": 23, "C 2p": 1, "the rest": 4}, "shares_within_0.3_eV_of_the_conduction_band_bottom_percent": {"Cu 3d": 41, "N 2p": 36, "C 2p": 14, "the rest": 8}, "shares_of_the_highest_filled_state_percent": {"N 2p": 74, "Cu 3d": 22, "C 2p": 1, "the rest": 3}, "shares_of_the_lowest_empty_state_percent": {"N 2p": 39, "Cu 3d": 33, "C 2p": 20, "the rest": 7}, "other_spins_edge_below_the_valence_band_top_eV": 0.26, "other_spins_edge_above_the_conduction_band_bottom_eV": 0.26, "top_and_bottom_have_opposite_spins": true}, "structure": {"cell": {"a": 7.861, "b": 9.385, "c": 11.688, "alpha": 72.43, "beta": 84.32, "gamma": 75.16}, "sites": [["Cu", "2i", 0.0339, 0.0494, 0.3639], ["Cu", "2i", 0.3278, 0.9263, 0.8165], ["C", "2i", 0.0257, 0.1126, 0.8971], ["C", "2i", 0.0334, 0.3769, 0.7551], ["C", "2i", 0.085, 0.2172, 0.7881], ["C", "2i", 0.1012, 0.4598, 0.6488], ["C", "2i", 0.1311, 0.8667, 0.0342], ["C", "2i", 0.2193, 0.3816, 0.5791], ["C", "2i", 0.2722, 0.2222, 0.6208], ["C", "2i", 0.2954, 0.7449, 0.0587], ["C", "2i", 0.3492, 0.6488, 0.1718], ["C", "2i", 0.3664, 0.432, 0.9136], ["C", "2i", 0.4298, 0.3371, 0.0244], ["C", "2i", 0.4794, 0.4405, 0.8143], ["N", "2i", 0.0284, 0.7417, 0.8555], ["N", "2i", 0.0397, 0.3158, 0.0567], ["N", "2i", 0.1075, 0.7978, 0.7676], ["N", "2i", 0.15, 0.9076, 0.5142], ["N", "2i", 0.146, 0.9797, 0.9342], ["N", "2i", 0.1915, 0.9332, 0.2676], ["N", "2i", 0.2083, 0.1427, 0.7231], ["N", "2i", 0.2288, 0.2449, 0.325], ["N", "2i", 0.2656, 0.7934, 0.5205], ["N", "2i", 0.3092, 0.9681, 0.2017], ["N", "2i", 0.3772, 0.686, 0.5252], ["N", "2i", 0.3774, 0.185, 0.3191], ["N", "2i", 0.4062, 0.7486, 0.9619], ["N", "2i", 0.4247, 0.9915, 0.1345], ["N", "2i", 0.4711, 0.8782, 0.6815], ["H", "2i", 0.055, 0.5641, 0.1878], ["H", "2i", 0.061, 0.5843, 0.6223], ["H", "2i", 0.2301, 0.4945, 0.9078], ["H", "2i", 0.2758, 0.4415, 0.4962], ["H", "2i", 0.2626, 0.6511, 0.2491], ["H", "2i", 0.3696, 0.1548, 0.5733], ["H", "2i", 0.345, 0.3275, 0.1038], ["H", "2i", 0.4349, 0.5136, 0.7261]], "relaxed_in": "r²SCAN+rVV10", "starting_structure": "a measured one from the Crystallography Open Database"}, "ground_state": {"method": "r²SCAN+rVV10", "program": "our DFT code", "energy_above_hull_meV_per_atom": 385, "magnetic_order": "ferromagnetic", "kind_of_order_is_decided_in_this_method": false}, "notes_on_the_results": {"notes": ["What a shell has below the lowest energy that is counted, as in the 2s bands of N, O and F, is left out, so its count can be short. That limit may run through a band here, so the marks and centres of H 1s may depend on it.", "The remaining notes are on the crystal's structure and ground state.", "Its volume ends 6% smaller than in the measured structure from which it began. The calculation leaves out thermal and zero-point expansion.", "The magnetic order is undecided, since the lowest states are too close to rank with confidence."]}, "run_times": {"this_property": ["Our DFT code, r²SCAN+rVV10 single point with density of states (74 atoms, 48 k-points, 280-point k-mesh for the density of states, spin-polarised): 16 min on 16 vCPUs (Intel Xeon)."]}}